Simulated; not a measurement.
{"formula": "SmRhO3", "space_group": "Pnma", "property": "relaxed structure and formation energy", "method": {"name": "r²SCAN", "program": "our DFT code", "known_error": "On compounds of trivalent lanthanides with 4f in the core in our tests, it missed measured volumes by 1.5% and five formation enthalpies by 0.1 eV per atom on average. Its competing phases and elements may have used any of our builds. Put on one zero, their energies agreed within 0.13 meV per atom in nine of ten, but about one magnetic run in fifty ended in another state."}, "notes": ["A learned potential took the relaxation's first steps, and DFT finished it. No distortion of lower symmetry was looked for, except any that an order of spins or orbitals brings, so the crystal may be unstable against one.", "The hull is built from a list of measured and predicted phases of these elements, in the same method. Most of those were relaxed by a learned potential and then loosely by DFT, which in a few left the potential's cell as it was.", "A label such as O1 counts that element's sites, in the structure's order.", "The formation energy is relative to rhombohedral Sm, fcc Rh and O₂ molecules.", "Our list of phases has no other structure of this formula, so none was compared.", "Sm is calculated as trivalent, with its 4f electrons held in the core, so their moment and levels are left out. Its PAW file is pslibrary's, regenerated with an added f projector that was set by agreement with VASP.", "Holding 4f in the core leaves false steps in formation energy from one lanthanide to the next. In our tests against measurement, and relative to La₂O₃, the sesquioxides in plain r²SCAN are bound too weakly by 0.4 eV for each Pr, 0.25 for Nd and 0.1 for Sm, and too strongly by up to 0.1 for Tb to Er and 0.2 for Tm. Gd's and Lu's, with 4f in the valence, are 0.15 and 0.2 too weak on that scale. The steps are smaller in alloys. The energy above the hull mostly cancels these steps. A frozen 4f shell overstates the lanthanides' contraction. In our r²SCAN tests against measured cells, insulators' volumes were typically 2% too large with Pr or Nd and 1 to 2% too small with Dy to Tm, against 0.5% too large with Y, La or Lu. Sm's empty 4f level may really lie below the conduction band, and narrow the gap."], "caution": "Some of these results are doubtful; see the notes after them.", "structure": {"cell": {"a": 5.814, "b": 7.701, "c": 5.298}, "sites": [["Sm", "4c", 0.0806, 0.25, 0.4723], ["Rh", "4a", 0, 0, 0], ["O", "4c", 0.4599, 0.25, 0.6184], ["O", "8d", 0.1938, 0.5557, 0.6813]], "relaxed_in": "r²SCAN", "before_relaxation": {"source": "a measured one from the Crystallography Open Database", "space_group": "Pnma", "cell": {"a": 5.757, "b": 7.708, "c": 5.323}, "sites": [["Sm", "4c", 0.0748, 0.25, 0.4762], ["Rh", "4a", 0, 0, 0], ["O", "4c", 0.4628, 0.25, 0.6144], ["O", "8d", 0.1945, 0.5553, 0.6832]]}}, "values": {"formation_energy_eV_per_atom": -2.404, "energy_above_hull_meV_per_atom": 0, "band_gap_eV": 1.01, "gap_is_direct": true, "least_direct_gap_eV": 1.01, "density_g_per_cm3": 8.44, "volume_Å3_per_atom": 11.86, "magnetic_order_without_4f_moments": "none", "dimensions_of_bonding": 3, "is_polar": false, "nearest_neighbours_Å": {"Rh–O": 2.04, "Sm–O": 2.28}, "neighbours": {"Sm": "8 O at 2.28 to 2.68 Å [1 more O at 3.21 Å]", "Rh": "6 O (2 at 2.04 and 4 at 2.07 Å) [RhO₆ octahedron]", "O1": "2 Rh at 2.04 Å (142° apart) and 2 Sm at 2.28 and 2.34 Å", "O2": "2 Rh at 2.07 Å (143° apart) and 3 Sm (1 at 2.33, 1 at 2.52 and 1 at 2.68 Å)"}, "shortest_distances_of_other_pairs_Å": {"Sm–Rh": 3.11, "Sm–Sm": 3.74, "Rh–Rh": 3.85}, "lowest_mixture_of_other_formulas": [{"formula": "SmRh2O5", "space_group": "Pnma", "share_of_atoms": 0.686, "formation_energy_eV_per_atom": -1.858, "structure_is_by_analogy": true}, {"formula": "Sm2O3", "space_group": "Ia-3", "share_of_atoms": 0.286, "formation_energy_eV_per_atom": -3.729, "structure_is_from": "the Materials Project"}, {"formula": "Rh", "share_of_atoms": 0.029}], "energy_above_that_mixture_meV_per_atom": -64}, "measured": ["Measured at 294 K: a = 5.757 Å, b = 7.708 Å and c = 5.323 Å (Macquart et al., Crystal Growth & Design, 2006; COD 4511455). The relaxed volume is 0.4% larger. In the measured cell, the relaxed fractional coordinates put every atom within 0.04 Å of its measured place.", "Measured: volume 11.81 Å³/atom (294 K, diffraction)."], "notes_on_the_results": {"notes": ["Through its 8 O, Sm shares faces with 2 Rh, edges with 4 Sm and 4 Rh, and corners with 6 Sm and 2 Rh. Through its 6 O, Rh shares faces with 2 Sm, edges with 4 Sm, and corners with 2 Sm and 6 Rh (Rh–O–Rh 142 to 143°).", "The relaxed crystal is itself among the listed phases, one from the Materials Project, and the Materials Project or the COD lists a sample in its space group.", "No moments survive from a start with parallel spins.", "The band gap is direct, at Γ.", "In our tests on compounds of Rh, Ir, Pd, Pt or Au with oxygen or a halogen, so narrow a gap in r²SCAN was typically 45 to 65% narrower than HSE06's, which may itself be too wide."]}, "run_times": {"relaxation_and_ground_state": ["The learned potential PET-OMat, first guess at the structure, which DFT may not use (20 atoms): 11 s on 4 vCPUs (AMD EPYC).", "Our DFT code, r²SCAN single point, 2 runs (20 atoms): 20 s (36 k-points, spin-polarised) and 26 s (180 k-points) on 4 vCPUs (AMD EPYC).", "Our DFT code, r²SCAN relaxation (20 atoms, 36 k-points, 6 steps): 22 s on 4 vCPUs (AMD EPYC).", "Our DFT code, r²SCAN single point with band energies (20 atoms, 36 k-points, bands at 72 k-points): 10 s on 16 vCPUs (AMD EPYC).", "Our DFT code, r²SCAN single point with band energies (20 atoms, 36 k-points, bands at 16 k-points): 13 s on 4 vCPUs (AMD EPYC).", "Together these used 8.8 vCPU-minutes."]}}